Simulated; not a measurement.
{"formula": "Ba2MgS3", "space_group": "Pnma", "property": "dielectric response", "method": {"name": "r²SCAN perturbation theory for the field, and r²SCAN+rVV10 finite displacements for the vibrations, at 0 K", "program": "dft", "known_error": "In our tests against measurements, in r²SCAN, electronic permittivities of main-group and closed-shell compounds were typically 4% too high (65 crystals), and static ones under 20 were 4% off (85, mostly measured at room temperature)."}, "notes": ["The indices and the reflectance, at normal incidence, hold well below the gap and above the vibrations, and the polarisability is by Clausius and Mossotti's relation. A single permittivity is a mean over directions, and the single index and the reflectance follow from the mean electronic permittivity. The principal indices are listed lowest first, and the birefringence is their spread.", "Tensors have x along a and y in the plane of a and b, and a Born tensor is that of the atom at its site's listed position, with a row for each direction of the field. An element's sites are numbered in the structure's order.", "The listed frequencies are harmonic, at Γ and transverse, with each degenerate set given once. Stability away from Γ wasn't calculated.", "The remaining notes are on the crystal's structure and ground state.", "The gap in r²SCAN+rVV10 is typically 20 to 30% too narrow, by our tests."], "values": {"static_permittivity": 10.9, "electronic_permittivity": 4.54, "ionic_permittivity": 6.38, "refractive_index": 2.13, "principal_refractive_indices": [2.13, 2.132, 2.132], "birefringence": 0.003, "reflectance_below_the_gap": 0.131, "electronic_polarisability_Å3_per_formula_unit": 21.2, "static_permittivity_tensor": [[11.2, 0, 0], [0, 10.4, 0], [0, 0, 11.2]], "electronic_permittivity_tensor": [[4.54, 0, 0], [0, 4.55, 0], [0, 0, 4.55]], "born_charges_e": [{"site": "Ba1", "mean": 2.55, "tensor": [[2.52, 0, -0.22], [0, 2.81, 0], [-0.25, 0, 2.32]]}, {"site": "Ba2", "mean": 2.6, "tensor": [[2.68, 0, 0.01], [0, 2.32, 0], [-0.11, 0, 2.8]]}, {"site": "Mg", "mean": 1.88, "tensor": [[1.77, 0, -0.01], [0, 2.04, 0], [0, 0, 1.84]]}, {"site": "S1", "mean": -2.29, "tensor": [[-2.19, 0, -0.06], [0, -2.6, 0], [-0.14, 0, -2.09]]}, {"site": "S2", "mean": -2.4, "tensor": [[-2.4, 0, 0.07], [0, -2.33, 0], [0.02, 0, -2.48]]}, {"site": "S3", "mean": -2.34, "tensor": [[-2.38, 0, 0.02], [0, -2.24, 0], [-0.02, 0, -2.38]]}], "infrared_active_frequencies_cm-1": [52, 70, 70, 83, 90, 108, 111, 125, 132, 134, 135, 137, 168, 170, 172, 184, 193, 208, 239, 243, 263, 270, 307, 325, 331, 344, 345], "permittivity_that_each_adds": [0.02, 0.0, 0.02, 0.04, 0.02, 0.0, 0.06, 1.06, 1.3, 0.11, 0.58, 0.17, 0.04, 0.0, 0.37, 0.93, 0.4, 0.24, 0.08, 0.01, 0.01, 0.05, 0.39, 0.02, 0.25, 0.01, 0.22], "other_optical_frequencies_cm-1": [39, 46, 48, 65, 67, 69, 73, 75, 76, 87, 88, 90, 101, 115, 129, 135, 135, 137, 140, 141, 150, 171, 176, 177, 180, 184, 188, 188, 189, 192, 209, 210, 230, 265, 267, 306, 311, 311, 326, 358, 358, 368], "highest_polar_longitudinal_frequency_cm-1": 379}, "structure": {"cell": {"a": 8.872, "b": 4.317, "c": 17.153}, "sites": [["Ba", "4c", 0.0823, 0.25, 0.2136], ["Ba", "4c", 0.2335, 0.25, 0.9547], ["Mg", "4c", 0.1233, 0.25, 0.6306], ["S", "4c", 0.0043, 0.25, 0.4011], ["S", "4c", 0.1785, 0.25, 0.7705], ["S", "4c", 0.3722, 0.25, 0.5722]], "relaxed_in": "r²SCAN+rVV10", "starting_structure": "a calculated one from the Open Quantum Materials Database"}, "ground_state": {"method": "r²SCAN+rVV10", "program": "dft", "energy_above_hull_meV_per_atom": 0, "magnetic_order": "none"}, "notes_on_the_results": {"notes": ["Of the 6.38 that the ions add to the mean permittivity, 1.30 comes from the vibration at 132 cm⁻¹ (kinetic energy 61% S and 30% Ba), 1.06 from that at 125 cm⁻¹ (71% S and 26% Ba) and 0.93 from that at 184 cm⁻¹ (88% S). The polar vibrations' mean frequency, weighted by what each adds and taken over inverse squares, is 155 cm⁻¹. That leaves out those under 111 cm⁻¹, which together add only 0.09.", "The lowest optical vibration's kinetic energy is 78% Ba and 18% S, and the highest one's 52% Mg and 46% S.", "The structure's symmetry forbids piezoelectricity.", "The remaining notes are on the crystal's structure and ground state.", "An estimate puts this formula's other structure higher. It rests on a stored DFT result in the DFT code's r²SCAN, shifted by a fit to the scale of the DFT code's r²SCAN+rVV10. Only the shift depends on a structure that a learned potential relaxed."]}, "run_times": {"this_property": ["r²SCAN+rVV10 finite-difference Γ-point phonons with their ground state (24 atoms, 30 k-points): 91 s on 16 vCPUs (AMD EPYC).", "r²SCAN DFPT permittivity and Born charges with their ground state (24 atoms, 30 k-points, further k-points of its own for the field's response): 38 s on 16 vCPUs (AMD EPYC).", "Together these used 34 vCPU-minutes."]}}